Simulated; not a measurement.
{"formula": "Hg2GeSiAs4", "space_group": "I-4", "property": "point defect", "of": {"defect": "Li on Hg's site", "site": ["Hg", "2c", 0, 0.5, 0.25]}, "method": {"name": "HSE06 supercell at one k-point, with the atoms held where r²SCAN+rVV10 left them after a search in PBEsol, and corrected for its size", "program": "VASP 6.6.1, with our DFT code for the band gap and the permittivities, and pydefect 0.10.1 for the correction", "known_error": "Only two deep acceptors' levels were checked, which were 0.06 and 0.13 eV deeper than measured; those tests had no host whose gap r²SCAN closes."}, "caution": "Some of these results are doubtful; see the notes after them.", "values": {"host_band_gap_eV": 0.09, "stable_charges": [0, -1], "transition_levels": [{"charges": "0/-1", "above_valence_band_eV": 0.04, "below_conduction_band_eV": 0.05, "kind": "shallow acceptor"}]}, "structure": {"cell": {"a": 5.916, "c": 11.156}, "sites": [["Hg", "2a", 0, 0, 0], ["Hg", "2c", 0, 0.5, 0.25], ["Ge", "2b", 0, 0, 0.5], ["Si", "2d", 0, 0.5, 0.75], ["As", "8g", 0.2171, 0.2558, 0.6277]], "relaxed_in": "r²SCAN+rVV10", "starting_structure": "a calculated one from the Open Quantum Materials Database"}, "ground_state": {"method": "r²SCAN+rVV10", "program": "our DFT code", "energy_above_hull_meV_per_atom": 47, "magnetic_order": "none"}, "notes_on_the_results": {"notes": ["Charges from +1 to −1 were calculated, in a supercell of 48 atoms whose images lie 10.9 Å apart. There, at one mean-value k-point, away from Γ, VASP relaxed eight defect structures with PBEsol, and then, with r²SCAN+rVV10, the best at each charge that the defect held. A relaxation stops, often at its first step in the second functional, once it is predicted to gain under 4 meV more in the first or 8 meV in the second, and that gain is counted. One that runs out of steps may have up to 50 meV left. The size correction (after Kumagai and Oba) uses a static permittivity of 24, from our DFT code's perturbation theory with r²SCAN. That functional gives this crystal next to no gap, so the permittivity is a rough one, from a coarse k-mesh that avoids the points of high symmetry. Of two sites it is on the one that is lowest at a charge of −1, by 0.06 eV in PBEsol. Its other charges were started only there, and on another site its levels may differ.", "VASP then ran HSE06 on two of the defect's structures and on the perfect cell, with the atoms held. Those are the states that were stable in r²SCAN or might become so, and the hybrid hasn't tested any other charge. The valence-band top is the perfect cell's highest level, moved by r²SCAN's step from its k-point to the true top, and the gap of 0.1 eV is HSE06's by our DFT code. Spin–orbit coupling is left out, and may narrow that gap by up to a few tenths of an eV.", "As the Fermi level rises through the gap, the defect's charge goes from 0 to −1. (0/−1) is shallow: no deeper state of its hole was found, and a hydrogen-like model with a calculated band mass of 1.7 free-electron masses binds it by roughly 0.04 eV. No positive state was found to be stable in the gap.", "Counting from the valence-band top, the study from r²SCAN+rVV10's energies, in the same gap, has (0/−1) shallow, about 0.04 eV from the valence-band top by a hydrogen-like model.", "At a charge of −1, it has 4 As at 2.50 Å, where Hg had 4 As at 2.64 Å.", "In HSE06 some of the charge is in a band at a charge of 0, so that state is left out.", "These further numbers aren't settled. A state at a charge of 0 isn't counted, since some of the charge is in a band. If it is counted, then by HSE06's own states, at 0 and −1, (0/−1) lies 0.23 eV inside the valence band. The energy of so spread a hole depends on the cell. At its one k-point, the perfect crystal's highest filled level lies 0.44 eV below the valence-band top, and the hole gains up to 0.11 eV by exchange with itself.", "With so narrow a gap in r²SCAN the bands are far from parabolic, so the band mass is rough, and so is a shallow level's depth. Only the nearest neighbours are listed, so longer bonds may be left out.", "A shallow level's depth isn't the hybrid's own, since the model takes its mass and permittivity from the study in r²SCAN. The level (0/−1) lies so near the conduction-band bottom that the charge −1 may not be stable.", "In r²SCAN+rVV10 the crystal's bands meet or nearly do, so its step to the valence-band top is rough.", "The remaining notes are on the crystal's structure and ground state.", "The ground state's bands, in r²SCAN+rVV10, touch or overlap only slightly, and that functional can close a real gap."]}, "run_times": {"this_property": ["Our DFT code, r²SCAN single point, 2 runs (8 atoms): 8 s (4×4×4 k-mesh) and 14 s (200 k-points) on 4 vCPUs (AMD EPYC).", "Our DFT code, r²SCAN single point with band energies, 5 runs (8 atoms): from 7 s (5×5×5 k-mesh, bands at 4 k-points) to 30 s (128 k-points, bands at 98 k-points) on 4 vCPUs (AMD EPYC), summing to 80 s.", "Our DFT code, r²SCAN single point with band energies (8 atoms, 128 k-points, bands at 545 k-points): 30 s on 16 vCPUs (AMD EPYC).", "Our DFT code, HSE06 single point with band energies, 4 runs (8 atoms, 75 k-points, bands at 3 k-points): 66 s to 1.8 min each on 16 vCPUs (AMD EPYC), summing to 5.3 min.", "Our DFT code, r²SCAN DFPT permittivity and Born charges with their ground state (8 atoms, 4×4×4 k-mesh): 3.0 min on 16 vCPUs (AMD EPYC).", "Our DFT code, r²SCAN DFPT Γ-point phonons with their ground state (8 atoms, 4×4×4 k-mesh): 11 min on 16 vCPUs (AMD EPYC).", "pydefect, finite-size charge corrections, 8 runs: 2 s each on 4 vCPUs (AMD EPYC), summing to 16 s.", "Its runs, timed or not, include those on the perfect crystal, and the semilocal search for the defect's structures."]}}